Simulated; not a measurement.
{"formula": "LiTbO2", "space_group": "Pnma", "property": "lattice thermal conductivity", "of": {"temperature_K": 600}, "method": {"name": "the phonons' Boltzmann equation with three-phonon, four-phonon and isotope scattering, and wave-like tunnelling between branches, on forces from r²SCAN", "program": "Our DFT code, phono3py 4.13 and FourPhonon 1.3, with our own scripts for the force constants", "known_error": "In our tests near 300 K, some in PBEsol, crystals that were too anharmonic for this method or had imaginary modes came out at 0.3 to 4 times the measured value."}, "notes": ["The crystal is taken as perfectly ordered, and any mixing of its elements on one kind of site, as in a solid solution, would usually lower the conductivity, and greatly if their masses differ widely.", "Wavevectors q are in the reciprocal axes of the conventional cell.", "Our tests of these vibrations against measurement had no crystal with a partly filled 4f shell in the core.", "The remaining notes are on the crystal's structure and ground state.", "Tb is calculated as trivalent, with its 4f electrons held in the core, so their moment and levels are left out. Its PAW file is pslibrary's, regenerated with an added f projector that was set by agreement with VASP.", "Tb's filled 4f level can really lie above the anions' bands, and narrow the gap greatly.", "The gap in r²SCAN is usually too narrow, unless a real 4f level lies inside it."], "caution": "Some of these results are doubtful; see the notes after them.", "values": {"conductivity_W_per_m_K": null}, "structure": {"cell": {"a": 11.23, "b": 3.39, "c": 5.283}, "sites": [["Li", "4c", 0.0657, 0.25, 0.0961], ["Tb", "4c", 0.3596, 0.25, 0.0453], ["O", "4c", 0.0268, 0.25, 0.743], ["O", "4c", 0.2036, 0.25, 0.3029]], "relaxed_in": "r²SCAN", "starting_structure": "a calculated one from the Materials Project"}, "ground_state": {"method": "r²SCAN", "program": "our DFT code", "energy_above_hull_meV_per_atom": 0, "magnetic_order_without_4f_moments": "none"}, "notes_on_the_results": {"notes": ["The conductivity isn't settled, since at 600 K the calculated widths of its phonons are on average 9.9% of their frequencies, and we trust this perturbation theory only up to 8%. The fitted force constants give no imaginary phonon.", "The solution itself came to 2.86 W/(m K), as a mean over directions. That and the figures below may be far off, and count as no values. In our tests, crystals that were too anharmonic mostly came out at 0.4 to 0.9 times their measured conductivities, but CuI at 4 times. The force constants were fitted to the forces in 86 randomly displaced supercells, with Born charges found by perturbation theory in our DFT code with r²SCAN.", "By direction, the solution came to 2.99 W/(m K) along a, 3.24 along b and 2.33 along c.", "The heat capacity is 3.09 MJ/(m³ K). In displacements as large as classical thermal motion's, the cubic forces are 25% of the harmonic ones. The strongest bonds set that figure, which says little of a loosely held atom. Over all the modes, most of which carry little heat, the phonons' widths are on average 9.9% of their frequencies. Four-phonon collisions make 16% of the scattering of those that carry the heat.", "Half of the heat is carried by phonons below 53 cm⁻¹, and nine tenths below 173, in a spectrum that reaches 703. Half is carried by free paths of over 18 nm, in modes that hold 0.43% of the heat capacity. Half is carried by phonons that are faster than 2.9 km/s, and half by those that live longer than 6.1 ps. These medians follow whichever modes still carry the heat, so more scattering can raise them.", "By frequency, in steps of 50 cm⁻¹ from zero, the shares of the heat are 44, 30, 13, 4, 1, 1, 1, 1 and 2%, with 3% above 450. By branch, counted from the lowest at each wavevector, the first 6 carry 15, 24, 22, 6, 8 and 2%, and the other 42 together 23%.", "These are the 8 modes with the largest shares of the heat on this mesh of 585 wavevectors, each with its number of equivalent wavevectors, its frequency, speed and lifetime, and their joint share: branch 3 at q = (1/5, 0, 0), ×2, 35 cm⁻¹, 5.8 km/s, 41 ps, 6.5%; branch 2 at q = (1/5, 0, 1/9), ×4, 28 cm⁻¹, 2.9 km/s, 60 ps, 4.8%; branch 3 at q = (0, 0, 1/9), ×2, 38 cm⁻¹, 5.3 km/s, 23 ps, 3.8%; branch 3 at q = (1/5, 0, 1/9), ×4, 53 cm⁻¹, 5.4 km/s, 9.0 ps, 2.5%; branch 2 at q = (1/5, 1/13, 0), ×4, 33 cm⁻¹, 3.4 km/s, 21 ps, 2.5%; branch 1 at q = (1/5, 0, 0), ×2, 16 cm⁻¹, 2.6 km/s, 70 ps, 2.3%; branch 2 at q = (1/5, 0, 0), ×2, 21 cm⁻¹, 3.5 km/s, 40 ps, 2.3%; branch 3 at q = (1/5, 1/13, 0), ×4, 54 cm⁻¹, 5.5 km/s, 6.8 ps, 2.1%. The modes nearest Γ also stand for the longer waves that the mesh misses, so their shares, and those of the lowest frequencies, depend on the mesh. The four-phonon rates are sampled at random, so the lifetime and share of a mode that is scattered mostly that way can be far off.", "It would be 16% higher without four-phonon scattering, the same with one isotope of each element, and the same by relaxation times. Tunnelling between modes gives 21% of it, or 0.61 W/(m K), which is left out of the shares of the heat above. Our own correction for the longest sound waves, which phono3py's mesh samples poorly, gives 12% of the conductivity. In grains of 100 nm, whose walls scatter every phonon, it is 2.24 W/(m K), or 78% as much. That includes 0.61 W/(m K) of tunnelling, which was calculated again with the walls' scattering added to the modes' widths. Of the heat in those grains, tunnelling aside, half is carried below 73 cm⁻¹ and nine tenths below 301, and the lowest three branches carry 49%. With tunnelling, the conductivity within such a grain is 2.06 W/(m K) along a, 2.89 along b and 1.77 along c. Tunnelling isn't calculated again for the mean values without four-phonon scattering and with one isotope of each element, but is held at 0.61 W/(m K).", "By the fitted force constants, the lowest optical mode at Γ is 57 cm⁻¹, moving the atoms mostly along b, with 83% of its kinetic energy on Tb and 11% on O; and the lowest mode of the waves that double the cell, at q = (1/2, 0, 0), is 38 cm⁻¹, moving the atoms mostly along b, with 82% of its kinetic energy on Tb and 14% on O. Under 40 cm⁻¹ the fit can be off by tens of cm⁻¹, and can hide a weak instability. A mode can be low because its atoms are heavy, so these shares needn't show which atom is held most loosely.", "At 600 K its phonons are strongly damped. Heat then also shifts their frequencies, which is left out, and can change the value by a third or more. The 4f levels of Tb, which scatter phonons and hold heat in a real crystal, are left out.", "A separate calculation of its harmonic spectrum, by frozen waves, found no imaginary mode at its own wavevectors.", "The remaining notes are on the crystal's structure and ground state.", "Only estimates put some other structures of this formula higher, so one may still be lower. They rest on stored DFT results in VASP's r²SCAN, shifted by a fit to the scale of our DFT code's r²SCAN. Only the shift depends on structures that a learned potential relaxed."]}, "run_times": {"this_property": ["Drawing of randomly displaced supercells: 2 s on 4 vCPUs (AMD EPYC).", "Our DFT code, r²SCAN single point, 54 runs: from 8 s (80 atoms, 4 k-points) to 22 s (80 atoms, 8 k-points) on 16 vCPUs (AMD EPYC), summing to 11 min.", "Our DFT code, r²SCAN single point, 36 runs: from 8 s (48 atoms, 4 k-points) to 16 s (48 atoms, 2×2×2 k-mesh) on 4 vCPUs (AMD EPYC), summing to 7.3 min.", "Our DFT code, r²SCAN DFPT permittivity and Born charges with their ground state (16 atoms, 48 k-points, 192-point k-mesh for the field's response in a reduced basis, 448-point k-mesh for the sum of the electric susceptibility): 81 s on 16 vCPUs (AMD EPYC).", "phono3py and FourPhonon, phonon Boltzmann transport with three-phonon scattering and randomly sampled four-phonon processes, after a fit of force constants to given forces (16 atoms, 585 three-phonon q-points): 5.8 min on 16 vCPUs (AMD EPYC).", "Together these used 5.4 vCPU-hours."]}}